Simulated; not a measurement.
{"formula": "LaRhAsO", "space_group": "P4/nmm", "property": "relaxed structure and formation energy", "method": {"name": "r²SCAN", "program": "dft", "known_error": "On compounds other than oxides and halides in our tests, it missed measured formation enthalpies by 0.06 eV per atom and volumes by 1.6% on average. Its competing phases and elements may have used one too. Put on one zero, their energies agreed within 0.13 meV per atom in nine of ten, but about one magnetic run in fifty ended in another state."}, "notes": ["A learned potential took the relaxation's first steps, and DFT finished it. No distortion of lower symmetry was looked for, except any that an order of spins or orbitals brings, so the crystal may be unstable against one.", "The hull is built from a list of measured and predicted phases of these elements, in the same method. Most of those were relaxed by a learned potential and then loosely by DFT, which in a few left the potential's cell as it was.", "In our tests the cohesive energies of 22 transition metals missed by 0.4 eV per atom on average, and a compound carries its elements' errors in proportion.", "The states at the Fermi level are averaged over about 0.1 eV.", "The formation energy is relative to double hcp La, fcc Rh, black As (not its usual form) and O₂ molecules.", "Our list of phases has no other structure of this formula, so none was compared."], "caution": "Some of these results are doubtful; see the notes after them.", "values": {"formation_energy_eV_per_atom": -2.168, "energy_above_hull_meV_per_atom": 0, "cohesive_energy_eV_per_atom": 5.94, "band_gap_eV": 0.0, "states_at_fermi_level_per_eV_per_atom": 0.38, "unenhanced_sommerfeld_coefficient_mJ_per_K2_per_mol_of_atoms": 0.9, "density_g_per_cm3": 7.56, "volume_Å3_per_atom": 18.27, "magnetic_order": "ferromagnetic", "kind_of_order_is_decided_in_this_method": false, "net_moment_μB_per_formula_unit": 0.29, "dimensions_of_bonding": 3, "is_polar": false, "nearest_neighbours_Å": {"La–O": 2.39, "Rh–As": 2.44}, "neighbours": {"La": "4 O at 2.39 Å and 4 As at 3.42 Å", "Rh": "4 As at 2.44 Å and 4 Rh at 2.92 Å [RhAs₄ tetrahedron, angles 107 to 115°]", "As": "4 Rh at 2.44 Å and 4 La at 3.42 Å", "O": "4 La at 2.39 Å"}, "shortest_distances_of_other_pairs_Å": {"La–Rh": 3.72, "La–La": 3.78}, "lowest_mixture_of_other_formulas": [{"formula": "La2O3", "space_group": "P-3m1", "share_of_atoms": 0.417, "formation_energy_eV_per_atom": -3.683, "structure_is_from": "the Materials Project"}, {"formula": "LaRh2As2", "space_group": "P4/nmm", "share_of_atoms": 0.333, "formation_energy_eV_per_atom": -1.066, "structure_is_from": "the Materials Project"}, {"formula": "LaRh5As3", "space_group": "Pnma", "share_of_atoms": 0.15, "formation_energy_eV_per_atom": -0.822, "structure_is_by_analogy": true}, {"formula": "RhAs2", "space_group": "P2_1/c", "share_of_atoms": 0.1, "formation_energy_eV_per_atom": -0.568, "structure_is_from": "the Materials Project"}], "energy_above_that_mixture_meV_per_atom": -98}, "structure": {"origin_choice": 2, "cell": {"a": 4.124, "c": 8.594}, "sites": [["La", "2c", 0.25, 0.25, 0.3604], ["Rh", "2a", 0.75, 0.25, 0], ["As", "2c", 0.25, 0.25, 0.8476], ["O", "2b", 0.75, 0.25, 0.5]], "relaxed_in": "r²SCAN", "before_relaxation": {"source": "a calculated one from the Alexandria database", "space_group": "P4/nmm", "origin_choice": 2, "cell": {"a": 4.134, "c": 8.626}, "sites": [["La", "2c", 0.25, 0.25, 0.3609], ["Rh", "2a", 0.75, 0.25, 0], ["As", "2c", 0.25, 0.25, 0.8427], ["O", "2b", 0.75, 0.25, 0.5]]}}, "notes_on_the_results": {"notes": ["Through its 4 As and 4 O, La shares faces with 4 La, edges with 4 La and 4 Rh, and corners with 4 La and 8 Rh. Through its 4 As, Rh shares edges with 4 La and 4 Rh, and corners with 8 La and 4 Rh (Rh–As–Rh 115°).", "The relaxed crystal is itself among the listed phases, one from Alexandria.", "The magnetic order is undecided, since the lowest states are too close to rank with confidence. DFT often gives a metal weak moments that the real one lacks, so this one's may not be real."]}, "run_times": {"relaxation_and_ground_state": ["The learned potential PET-MAD, first guess at the structure, which DFT may not use (8 atoms): 12 s on 4 vCPUs (AMD EPYC).", "r²SCAN single point, 8 runs (8 atoms): from 9 s (294 k-points, light settings) to 32 s (294 k-points, spin-polarised, light settings) on 4 vCPUs (AMD EPYC), summing to 2.3 min.", "r²SCAN single point, 7 runs (16 atoms, spin-polarised): from 8 s (150 k-points, light settings) to 15 s (192 k-points, light settings) on 16 vCPUs (AMD EPYC), summing to 73 s.", "r²SCAN relaxation (8 atoms, 294 k-points, spin-polarised, 7 steps): 15 s on 16 vCPUs (AMD EPYC).", "r²SCAN single point with band energies (8 atoms, 576 k-points, bands at 160 k-points, spin-polarised): 16 s on 16 vCPUs (AMD EPYC).", "Together these used 38 vCPU-minutes."]}}